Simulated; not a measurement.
{"formula": "Cs3Na2HgF9", "space_group": "P-3m1", "property": "magnetic ground state among collinear orders", "method": {"name": "r²SCAN", "program": "dft", "known_error": "On oxides and halides that come out as metals without a U in our tests, it told rightly whether a magnet has a net moment or is an antiferromagnet in 25 of 44, and gave moments to 32 of 38 that have no magnetic order. Its competing phases and elements may have used any of our builds. Put on one zero, their energies agreed within 0.13 meV per atom in nine of ten, but about one magnetic run in fifty ended in another state."}, "notes": ["The moments are spins alone, and a site's is that within a sphere whose radius is about 0.4 of its atom's shortest bond.", "A label such as F1 counts that element's sites, in the structure's order.", "The values with spin–orbit coupling rest on a further run, with no atom moved and the spins started along c. All the others leave it out.", "Without a U, r²SCAN can turn an insulating oxide or halide with moments into a metal.", "r²SCAN can give a metal moments that are too large, or that the real one lacks, and can choose the wrong order."], "caution": "Some of these results are doubtful; see the notes after them.", "structure": {"cell": {"a": 6.349, "c": 7.807}, "sites": [["Cs", "1a", 0, 0, 0], ["Cs", "2d", "1/3", "2/3", 0.3016], ["Na", "2d", "1/3", "2/3", 0.843], ["Hg", "1b", 0, 0, 0.5], ["F", "3e", 0.5, 0, 0], ["F", "6i", 0.1579, 0.8421, 0.6537]], "relaxed_in": "r²SCAN", "starting_structure": "a calculated one from the Alexandria database"}, "values": {"magnetic_order": "ferromagnetic", "kind_of_order_is_decided_in_this_method": true, "net_moment_μB_per_formula_unit": 2.0, "magnetisation_T": 0.086, "site_moments_μB": {"Hg": 0.5, "F1": 0.09, "F2": 0.21}, "spin_polarisation_at_fermi_level_percent": -99, "whole_band_gap_of_the_insulating_spin_eV": 4.87, "with_spin_orbit": {"sizes_of_spin_moments_μB": {"Hg": 0.5, "F": {"from": 0.09, "to": 0.2}}, "net_spin_moment_μB_per_formula_unit": 1.96}, "without_it_on_the_same_k_points": {"sizes_of_spin_moments_μB": {"Hg": 0.5, "F": {"from": 0.09, "to": 0.21}}, "net_spin_moment_μB_per_formula_unit": 2.0}, "list_of_orders": [{"order": "parallel spins", "energy_meV_per_magnetic_atom": 0}, {"order": "spins opposed in 1/3 of the Hg–Hg pairs at 6.35 Å and half at 7.81 Å", "energy_meV_per_magnetic_atom": 7.8}, {"order": "spins opposed in 2/3 of the Hg–Hg pairs at 6.35 Å and none at 7.81 Å", "energy_meV_per_magnetic_atom": 10.6}, {"order": "spins opposed in 2/3 of the Hg–Hg pairs at 6.35 Å and all at 7.81 Å", "energy_meV_per_magnetic_atom": 10.8}]}, "ground_state": {"method": "r²SCAN", "program": "dft", "energy_above_hull_meV_per_atom": 10}, "notes_on_the_results": {"notes": ["By their coarse meshes of k-points, the list's energies can be several meV off.", "The polarisation is averaged over about 0.1 eV, and is negative since it favours the minority spin.", "This is the lowest state found from eight collinear starts. The list's distances and energies, per Hg, are from rougher runs with fewer k-points, on the structure relaxed from parallel spins. With the two compared states relaxed and with the full k-points, the best other state of short period (spins opposed in 2/3 of the pairs at 6.35 Å and none at 7.81 Å) lies 8.3 meV per Hg higher. An order that turns over less often, as with two layers up and two down, or unevenly, as with one spin in four, lies closer to parallel spins, at +7.8 meV per Hg with the full k-points, but isn't counted as the best other state. The list leaves out further states, from +12.1 up.", "The Hg ions lie on a symmetry axis and, by a rough count from the net moment, may have their d level partly filled. Uniform strains that split it led to no clearly lower state, but no run started from a Jahn–Teller distortion that alternates from ion to ion. So r²SCAN could have missed a gap that needs such a distortion, or an order of the orbitals or charges.", "The ground state's Fermi level lies about 0.2 eV below a gap of about 4.5 eV, with 2 holes between them for every 15 atoms. It is a half-metal, with its gap in the majority spin."]}}